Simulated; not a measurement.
{"formula": "MgSn3", "space_group": "I4/mmm", "property": "orbital make-up of the electronic states", "method": {"name": "r²SCAN, with Löwdin's projections of the states", "program": "our DFT code", "known_error": "In our tests on 61 crystals, our DFT code and VASP agreed within 0.05 eV on a centre and 1 point on a share nine times in ten, but another choice of orbitals often changes a share by 10 to 60% of itself, and typically moves a centre by 0.1 eV, or by 0.3 for an early metal's d and 0.7 for a metal's p."}, "notes": ["Our DFT code projects the states on free atoms' orbitals, made orthogonal by Löwdin's method, and our own script averages over energy, so counts and shares are approximate.", "A shell's centre is the mean energy of the middle 80% of its filled states, over all its element's atoms, and its marks are the means around their 10% and 90% points. Its count includes its share of the bonds, so a formally empty shell has one too.", "Energies are from the Fermi level, and states are counted down to −17 eV. A shell may have gaps between its marks, so its centre is a mean and needn't be a level. Weight in a distant band can pull a mark far out, and the centre too.", "Densities of states are of both spins, and are converged to about 5%, except beside narrow peaks and in dips. Those at the Fermi level are averaged over about 0.1 eV, so beside a steep edge they take in its tail.", "The rest of the states lies in shells that aren't named, such as most elements' outer s, or in no orbital, as between the atoms. Most metals' empty p shells aren't projected on, so their neighbours' counts and shares take in part of that weight.", "These states are calculated without spin–orbit coupling, which would split Sn 5p.", "The remaining notes are on the crystal's structure and ground state.", "r²SCAN puts grey tin, the reference for Sn, about 0.1 eV per atom too far below white tin, the metal (against the real difference in Mehl et al., arXiv:2010.07168). So a metal's formation energy can be about 0.1 eV too high for each Sn atom, as our fit to measured intermetallics also finds, with a wide scatter. That changes its energy above the hull only where elemental Sn is a competing phase."], "caution": "The crystal's structure or ground state is in some doubt; see the notes after the results.", "structure": {"cell": {"a": 4.555, "c": 9.842}, "sites": [["Mg", "2a", 0, 0, 0], ["Sn", "2b", 0, 0, 0.5], ["Sn", "4d", 0, 0.5, 0.25]], "relaxed_in": "r²SCAN", "starting_structure": "a calculated one from the Materials Project"}, "values": {"filled_shells": {"Sn 5s": {"electrons_per_atom": 1.7, "centre_eV": -6.73, "lower_mark_eV": -10.1, "upper_mark_eV": -1.8}, "Sn 5p": {"electrons_per_atom": 2.6, "centre_eV": -3.33, "lower_mark_eV": -8.2, "upper_mark_eV": -0.6}}, "states_at_the_fermi_level_per_eV_per_atom": 0.49, "mean_states_per_eV_per_atom_in_ranges_from_the_fermi_level": {"−1.5 to 0 eV": 0.44, "−0.3 to 0 eV": 0.46, "0 to 0.3 eV": 0.5, "0 to 1.5 eV": 0.48}, "shares_at_the_fermi_level_percent": {"Sn 5p": 70, "Sn 5s": 14, "the rest": 15}, "states_at_the_fermi_level_per_eV_per_atom_of_its_element": {"Sn 5s": 0.094, "Sn 5p": 0.46}}, "ground_state": {"method": "r²SCAN", "program": "our DFT code", "energy_above_hull_meV_per_atom": 195, "magnetic_order": "none"}, "notes_on_the_results": {"notes": ["Within 1.5 eV of the Fermi level the density of states, per eV and atom and averaged over about 0.1 eV, is highest (0.59) at the upper end of that range. Within 1.5 eV of the Fermi level it is lowest (0.37) at the lower end of that range.", "The remaining notes are on the crystal's structure and ground state.", "Another structure of this formula, one from the Materials Project in space group Pm-3m, lies 8 meV per atom below the crystal."]}, "run_times": {"this_property": ["Our DFT code, r²SCAN single point with density of states (4 atoms, 9×9×9 k-mesh, 16×16×16 k-mesh for the density of states): 28 s on 4 vCPUs (Intel Xeon)."]}}